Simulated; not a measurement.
{"reaction": "[Hf(SO₄)(OH)₂(H₂O)₃] + HSO₄⁻ + H⁺ ⇌ [Hf(SO₄)₂(H₂O)₄] + H₂O", "what": "Exchange of hydroxide, oxide or water for HSO₄⁻, and a proton, to give Hf(IV) with 2 × sulfate, at a net charge of 0", "ligand": {"name": "sulfate", "as_a_neutral_molecule": "H₂SO₄", "SMILES_without_its_movable_protons,_and_with_its_donors_numbered": "[O-:1]S([O-:2])(=[O:3])=[O:4]"}, "about": "An equilibrium in water at 25 °C and infinite dilution, of the sort that decides what wet etches, cleans and polishes dissolve and keep in solution. A complex here has one central atom, and is given in its lowest form found, with whatever number of bound waters that has. Ions and ligands are crossed to fill series, so many of these species would really precipitate, polymerise or react further, or form too slowly to be seen, and none of that is considered.", "series": ["Exchange of hydroxide, oxide or water for HSO₄⁻, and a proton, to give M(IV) with 2 × sulfate, at a net charge of 0", "Exchange of hydroxide, oxide or water for L, with a charge of −1, and a proton, to give Hf(IV) with 2 × L, at a net charge of 0", "Exchange of hydroxide, oxide or water for HSO₄⁻, and a proton, to give Hf(IV) with n × sulfate, at a net charge of 0", "Exchange of hydroxide, oxide or water for HSO₄⁻, and a proton, to give Hf(IV) with 2 × sulfate, at a net charge of q"], "method": {"solvent": "There are two models of the water, both inside a continuum. The fuller one gives each solute 12 explicit outer waters, beyond any that are bound to its centre. The other has no outer waters. The continuum has no hydrogen bonds, and hydrates small or highly charged ions too weakly, so without outer waters a reaction that neutralises charge is often too favourable by many powers of ten.", "structures": "The learned potential OrbMol-v2, with a cheap continuum and corrections from DFT, searched the number of bound waters, the donors, the protons' places, the shape and the conformation. The lowest forms were then relaxed in B3LYP-D4 by PySCF, in C-PCM water with SMD's radii, with def2-SVP on H to F, def2-TZVP on heavier atoms (less the main groups' f functions), and diffuse functions on N, chalcogens and halogens. They were ranked by their free energy in ωB97M-V, the main method, less 8 kJ/mol for each bound water, which is our estimate of its gain from outer waters. The lowest was given outer waters, as were any close second and any likely form with one or two more bound waters, which may last only among outer ones. The lowest of those was then taken, by that method and the potential's vibrations, or by DFT's own where those were in doubt. It's used in every method. The model with no outer waters uses the form from which that cluster was begun, which needn't be its own lowest. Except under its clusters, a species is described below as it is with no outer waters.", "outer_waters": "The learned potential searched about 250 arrangements of the outer waters on that form, and B3LYP-D4 relaxed the whole of the likeliest cluster in which the solute keeps its protons and ligands. Its vibrations are from one-sided differences of DFT's forces, less the potential's estimate of their anharmonic error. A solute X has the chemical potential of X(H₂O)₁₂, less that of (H₂O)₁₂ at a twelfth of the liquid's concentration. One minimum so stands for the liquid's many arrangements. Bound waters may come off as it relaxes, which leaves more than 12 outer ones, and those further ones are subtracted at water's own chemical potential. The solute's conformation isn't searched again among the waters, so it may keep an inner hydrogen bond that they would really open. A free ligand, or an ion with only water's ligands, usually has the mean of two or three independent searches. Any CCSD(T) value with outer waters is ωB97M-V's, plus what CCSD(T) changes in the reaction without them, in which each proton is for this counted as H₃O⁺ less H₂O. There is none if a species has another form among the waters.", "free_energies": "All methods share the terms for nuclear motion: a rigid rotor with B3LYP-D4's unscaled harmonic vibrations, from differences of its forces, with Grimme's free-rotor entropy for modes under about 100 cm⁻¹. Small imaginary wavenumbers, which waters' nearly free turns often give, count as real. The terms include the spin's multiplicity and the symmetry number, which for a complex and its clusters is that of its donors on the nearest ideal polyhedron, halved if it's chiral and its ligand isn't. A linear complex has the whole molecule's, if that is larger. Other forms, conformers and orbital degeneracy aren't counted. Solutes are at 1 mol/L, and water is the pure liquid.", "stand_ins": "So it searched again, with a closed-shell element standing in for the centre, for the outer waters of [Hf(SO₄)(OH)₂(H₂O)₃], and for the outer waters of [Hf(SO₄)₂(H₂O)₄]. DFT relaxed both results with the real element, and the second was taken if it was clearly lower or a new form.", "energies": "Final energies are single points by PySCF, in the def2-TZVPD basis with density fitting, in SMD's continuum of water at 25 °C, with SMD18's radii for Br and I and at least 2 Å for each metal. Elements past Kr have def2's scalar-relativistic core potentials, and there is no other relativity, no spin–orbit coupling and no counterpoise correction. The second continuum is C-PCM, with 1.2 times the van der Waals radii (1.32 Å for H, and at least 2.4 Å for metals) and no surface tensions. The values in a vacuum are on the same structures. There most ions with two or more negative charges don't bind their last electrons, which only the basis holds in.", "water": "With outer waters, a water molecule's chemical potential is the step from (H₂O)₁₂ to (H₂O)₁₃, by the means of about 16 searches of each. Without them, it's that of one molecule in the continuum, at 55.34 mol/L.", "protons": "With outer waters, the proton's chemical potential is calculated, as the step from (H₂O)₁₂ to H⁺(H₂O)₁₂. Without them it isn't calculated: its hydration free energy is −1112.5 kJ/mol, which Tissandier and colleagues derived from measurements (as given by Kelly, Cramer and Truhlar, J. Phys. Chem. B 111, 408).", "properties": "Charges, spins and Wiberg's bond orders are of ωB97M-V's orbitals in SMD, in intrinsic atomic orbitals that are built on the free atoms' Hartree–Fock orbitals. The frontier levels are that calculation's too, where the lowest empty one is often a diffuse state, and the dipole is about the centre of mass.", "tests": "Of 464 species that were searched again with twice the starts, 13 came out over 14 kJ/mol lower with outer waters, which is 2.5 powers of ten in a constant, and 13 as much higher. The largest fall was 25 kJ/mol. Of 925 searches of outer waters on ions that had several, 1 ended over 25 kJ/mol above their middle one, or the lower of two. Such a stray is left out, but wouldn't be noticed in a complex with a ligand, which nearly always has only one. In 189 reactions with no outer waters, ωB97M-V/def2-QZVPPD was 2.9 kJ/mol from the main method on average (4.2% of their free energies' mean size). In 189 reactions with no outer waters, ωB97M-V by Psi4 was 0.9 kJ/mol from the main method on average (1.3% of their free energies' mean size).", "runs": "The runs below include those on rival forms, whose warnings needn't apply to the forms that are used."}, "results": [{"model": "with 12 outer waters", "equation": "[Hf(SO₄)(OH)₂(H₂O)₃] + HSO₄⁻ + H⁺ ⇌ [Hf(SO₄)₂(H₂O)₄] + H₂O", "known_error": "We found too few measured constants of this sort to check it. As a rough guide, this is the check of our binding constants. Against 553 binding constants that were measured, or follow from measured constants, ωB97M-V's values with 12 outer waters were 2.5 powers of ten off on average (50% of their mean size), with a mean error of +1.8.", "scatter": "Independent searches of one solute's outer waters scatter by about 6 kJ/mol, which here is a standard deviation of about 1.5 in the value.", "log₁₀ K of exchange": {"ωB97M-V": 11.5, "PBE0-D3(BJ)": 8.7, "r²SCAN-D4": 9.2}, "agreement": "The 3 methods agree in sign, and span 2.8, or 24% of ωB97M-V's value. They share the structures and the model of the water, whose errors aren't in that spread."}, {"model": "with no outer waters", "equation": "[Hf(SO₄)(OH)₂(H₂O)₃] + HSO₄⁻ + H⁺ ⇌ [Hf(SO₄)₂(H₂O)₄] + H₂O", "known_error": "We found too few measured constants of this sort to check it. As a rough guide, this is the check of our binding constants. Against 553 binding constants that were measured, or follow from measured constants, ωB97M-V's values with no outer waters were 9.3 powers of ten off on average (185% of their mean size), with a mean error of +9.3.", "log₁₀ K of exchange": {"ωB97M-V": 6.0, "PBE0-D3(BJ)": 6.2, "r²SCAN-D4": 6.4, "LC-ωPBE-D3(BJ)": 8.0}, "agreement": "The 4 methods agree in sign, and span 2.0, or 33% of ωB97M-V's value. They share the structures and the model of the water, whose errors aren't in that spread.", "in_another_continuum": {"ωB97M-V in C-PCM": 5.1}}], "free_energy's_parts_kJ_per_mol": {"ωB97M-V energy in a vacuum": -1344.9, "ωB97M-V SMD solvation": 113.4, "the protons' cited hydration": 1112.5, "B3LYP-D4 nuclear motion, with spin and symmetry": 84.6, "total with no outer waters": -34.3, "ωB97M-V change to the model with outer waters": -31.2, "total with 12 outer waters": -65.6}, "species": [{"species": "[Hf(SO₄)(OH)₂(H₂O)₃]", "spin": "singlet", "coordination_number": 6, "shape": "distorted octahedral", "opposite_each_other": ["H₂O and H₂O", "H₂O and OH", "OH and sulfuryl O of SO₄"], "bonds_to_the_centre": [{"donor": "sulfuryl O of SO₄", "B3LYP-D4_lengths_Å": [2.12], "ωB97M-V_bond_orders": [0.55]}, {"donor": "OH", "B3LYP-D4_lengths_Å": [1.969, 1.974], "ωB97M-V_bond_orders": [0.93, 0.93]}, {"donor": "H₂O", "B3LYP-D4_lengths_Å": [2.206, 2.225, 2.282], "ωB97M-V_bond_orders": [0.43, 0.4, 0.34]}], "ωB97M-V_charges_e": {"Hf": 1.76, "SO₄": -1.45, "OH, on average": -0.42, "H₂O, on average": 0.18}, "most_positive_proton": {"on": "O", "ωB97M-V_charge_e": 0.454, "B3LYP-D4_bond_length_Å": 0.972}, "ωB97M-V_levels_eV": {"highest filled": -10.222, "lowest empty": 0.561}, "ωB97M-V_dipole_D": 20.81, "ωB97M-V_SMD_solvation_energy_kJ_per_mol": -272.3, "B3LYP-D4_zero_point_energy_kJ_per_mol": 300.7, "symmetry_number": 1, "searched": {"relaxations by the learned potential": 660, "constitutions ranked by DFT": 62, "forms that DFT began to relax": 11}, "other_forms": [{"form": "[Hf(SO₄)(OH)₂(H₂O)₄]", "spin": "singlet", "shape": "dodecahedral", "donors": {"sulfuryl O of SO₄": 2, "OH": 2, "H₂O": 4}, "free_energy_above_it_with_no_outer_waters_kJ_per_mol": {"ωB97M-V": 11.5, "PBE0-D3(BJ)": 26.9, "r²SCAN-D4": 14.0, "LC-ωPBE-D3(BJ)": 22.8}}, {"form": "[Hf(SO₄)(OH)₂(H₂O)₂]", "spin": "singlet", "shape": "octahedral", "donors": {"sulfuryl O of SO₄": 2, "OH": 2, "H₂O": 2}, "free_energy_above_it_with_no_outer_waters_kJ_per_mol": {"ωB97M-V": 5.3, "PBE0-D3(BJ)": 7.6, "r²SCAN-D4": 9.4, "LC-ωPBE-D3(BJ)": 4.3}}], "forms_compared_with_outer_waters": {"about": "Each is from its own search, and as DFT left it. Their free energies are by ωB97M-V and the learned potential's vibrations, and are unsure by about 10 kJ/mol. ", "forms": [{"form": "[Hf(SO₄)(OH)₂(H₂O)₃]", "spin": "singlet", "shape": "octahedral", "donors": {"sulfuryl O of SO₄": 1, "OH": 2, "H₂O": 3}, "free_energy_kJ_per_mol": 0}, {"form": "[Hf(SO₄)(OH)₂(H₂O)₄]", "spin": "singlet", "shape": "square antiprismatic", "donors": {"sulfuryl O of SO₄": 2, "OH": 2, "H₂O": 4}, "free_energy_kJ_per_mol": 13}]}, "its_clusters_with_outer_waters": [{"hydrogen_bonds_given_to_the_outer_waters": 5, "hydrogen_bonds_taken_from_them": 6, "ωB97M-V_charge_on_them_e": 0.17, "B3LYP-D4_bonds_to_the_centre_Å": {"sulfuryl O of SO₄": [2.141], "OH": [1.978, 2.034], "H₂O": [2.141, 2.188, 2.265]}, "ωB97M-V_chemical_potential_less_that_with_no_outer_waters_kJ_per_mol": -32.2}]}, {"species": "HSO₄⁻", "spin": "singlet", "the_ligands'_movable_protons_are_on": {"sulfuryl O": 1}, "most_positive_proton": {"on": "O", "ωB97M-V_charge_e": 0.426, "B3LYP-D4_bond_length_Å": 0.975}, "ωB97M-V_most_negative_donor's_charge_e": -1.05, "ωB97M-V_levels_eV": {"highest filled": -10.128, "lowest empty": 0.955}, "ωB97M-V_dipole_D": 4.09, "ωB97M-V_SMD_solvation_energy_kJ_per_mol": -285.1, "B3LYP-D4_zero_point_energy_kJ_per_mol": 70.0, "symmetry_number": 1, "searched": {"relaxations by the learned potential": 176, "constitutions ranked by DFT": 1, "forms that DFT began to relax": 2}, "its_clusters_with_outer_waters": [{"hydrogen_bonds_given_to_the_outer_waters": 1, "hydrogen_bonds_taken_from_them": 7, "ωB97M-V_charge_on_them_e": -0.15, "ωB97M-V_chemical_potential_less_that_with_no_outer_waters_kJ_per_mol": 0.4}, {"hydrogen_bonds_given_to_the_outer_waters": 1, "hydrogen_bonds_taken_from_them": 5, "ωB97M-V_charge_on_them_e": -0.09, "ωB97M-V_chemical_potential_less_that_with_no_outer_waters_kJ_per_mol": -2.5}, {"hydrogen_bonds_given_to_the_outer_waters": 1, "hydrogen_bonds_taken_from_them": 6, "ωB97M-V_charge_on_them_e": -0.1, "ωB97M-V_chemical_potential_less_that_with_no_outer_waters_kJ_per_mol": -0.9}]}, {"species": "[Hf(SO₄)₂(H₂O)₄]", "spin": "singlet", "coordination_number": 8, "shape": "dodecahedral", "bonds_to_the_centre": [{"donor": "sulfuryl O of SO₄", "B3LYP-D4_lengths_Å": [2.167, 2.189, 2.204, 2.212], "ωB97M-V_bond_orders": [0.52, 0.49, 0.47, 0.46]}, {"donor": "H₂O", "B3LYP-D4_lengths_Å": [2.208, 2.215, 2.267, 2.274], "ωB97M-V_bond_orders": [0.42, 0.42, 0.37, 0.37]}], "ωB97M-V_charges_e": {"Hf": 1.73, "SO₄, on average": -1.33, "H₂O, on average": 0.23}, "most_positive_proton": {"on": "O", "ωB97M-V_charge_e": 0.454, "B3LYP-D4_bond_length_Å": 0.972}, "ωB97M-V_levels_eV": {"highest filled": -10.573, "lowest empty": 0.476}, "ωB97M-V_dipole_D": 28.34, "ωB97M-V_SMD_solvation_energy_kJ_per_mol": -413.2, "B3LYP-D4_zero_point_energy_kJ_per_mol": 353.0, "symmetry_number": 1, "searched": {"relaxations by the learned potential": 308, "constitutions ranked by DFT": 32, "forms that DFT began to relax": 9}, "other_forms": [{"form": "[Hf(SO₄)₂(H₂O)₅]", "spin": "singlet", "shape": "square antiprismatic", "donors": {"sulfuryl O of SO₄": 3, "H₂O": 5}, "free_energy_above_it_with_no_outer_waters_kJ_per_mol": {"ωB97M-V": 15.2, "PBE0-D3(BJ)": 12.3, "r²SCAN-D4": 11.3, "LC-ωPBE-D3(BJ)": 16.2}}, {"form": "[Hf(SO₄)₂(H₂O)₆]", "spin": "singlet", "shape": "square antiprismatic", "donors": {"sulfuryl O of SO₄": 2, "H₂O": 6}, "free_energy_above_it_with_no_outer_waters_kJ_per_mol": {"ωB97M-V": 24.3, "PBE0-D3(BJ)": 19.6, "r²SCAN-D4": 17.3, "LC-ωPBE-D3(BJ)": 26.5}}], "B3LYP-D4_harmonic_wavenumbers_cm⁻¹": "48 51 56 70 92 116 124 140 143 163 181 183 184 197 205 222 233 246 252 265 270 278 290 318 331 364 382 387 397 403 491 510 519 565 565 580 602 604 616 640 648 678 722 897 905 919 926 1124 1146 1233 1235 1555 1561 1582 1606 3610 3726 3730 3734 3772 3801 3813 3817", "B3LYP-D4_atoms_Å": "Hf 0.000 0.000 0.000; O 0.456 1.991 -0.848; S -0.002 1.743 -2.286; O -0.620 0.354 -2.069; O -0.987 2.707 -2.716; O 1.157 1.622 -3.160; O -1.866 1.020 0.420; S -2.270 0.328 1.734; O -1.058 -0.606 1.836; O -2.292 1.275 2.829; O -3.495 -0.424 1.564; O 1.124 1.158 1.507; O -1.079 -1.795 -0.723; O 1.877 -0.450 -1.201; O 1.178 -1.642 1.026; H 2.025 0.069 -2.018; H 0.734 -2.061 1.783; H 1.707 1.896 1.260; H -1.192 -1.982 -1.669; H 1.563 -2.360 0.495; H 1.463 0.762 2.327; H 2.734 -0.494 -0.742; H -1.068 -2.640 -0.243", "forms_compared_with_outer_waters": {"about": "Each is from its own search, and as DFT left it. Their free energies are by ωB97M-V and the learned potential's vibrations, and are unsure by about 10 kJ/mol. ", "forms": [{"form": "[Hf(SO₄)₂(H₂O)₄]", "spin": "singlet", "shape": "dodecahedral", "donors": {"sulfuryl O of SO₄": 4, "H₂O": 4}, "free_energy_kJ_per_mol": 0}, {"form": "[Hf(SO₄)₂(H₂O)₆]", "spin": "singlet", "shape": "square antiprismatic", "donors": {"sulfuryl O of SO₄": 2, "H₂O": 6}, "free_energy_kJ_per_mol": 34}]}, "its_clusters_with_outer_waters": [{"hydrogen_bonds_given_to_the_outer_waters": 6, "hydrogen_bonds_taken_from_them": 7, "ωB97M-V_charge_on_them_e": 0.32, "B3LYP-D4_bonds_to_the_centre_Å": {"sulfuryl O of SO₄": [2.195, 2.215, 2.275, 2.285], "H₂O": [2.172, 2.183, 2.203, 2.223]}, "ωB97M-V_chemical_potential_less_that_with_no_outer_waters_kJ_per_mol": -66.4}], "the_first_cluster's_B3LYP-D4_atoms_Å": "Hf 0.000 0.000 0.000; O 0.582 2.092 -0.325; S 0.248 2.266 -1.802; O -0.288 0.884 -2.087; O -0.748 3.307 -1.981; O 1.466 2.514 -2.580; O -2.169 0.438 -0.095; S -2.402 1.063 1.271; O -0.984 0.970 1.807; O -2.842 2.442 1.169; O -3.321 0.244 2.059; O 1.643 0.260 1.445; O -0.613 -1.669 -1.267; O 1.888 -0.605 -1.004; O -0.335 -1.686 1.327; H 2.081 -0.464 -1.978; H -0.360 -1.712 2.361; H 2.216 1.096 1.377; H -0.369 -1.682 -2.239; H -0.414 -2.586 0.979; H 1.537 0.111 2.420; H 2.704 -0.419 -0.514; H -1.531 -2.075 -1.167; O 1.490 0.218 4.138; H 1.098 1.131 4.180; H 2.332 0.248 4.616; O 2.269 -0.006 -3.546; H 3.151 -0.094 -3.939; H 2.099 0.956 -3.453; O 0.061 -1.690 -3.833; H 0.353 -2.563 -4.137; H 0.862 -1.122 -3.872; O 1.211 4.319 2.017; H 1.480 5.203 2.306; H 0.397 4.453 1.464; O -2.718 -0.616 4.662; H -3.409 -1.241 4.928; H -3.012 -0.267 3.795; O 3.129 2.398 1.393; H 3.435 2.484 0.458; H 2.493 3.136 1.539; O 3.936 2.475 -1.251; H 4.353 1.629 -1.476; H 3.090 2.474 -1.748; O 0.123 2.516 3.851; H -0.387 2.018 3.180; H 0.581 3.203 3.315; O -1.110 4.614 0.580; H -0.949 4.352 -0.347; H -1.712 3.911 0.900; O -0.367 -1.762 3.862; H 0.315 -1.092 4.104; H -1.223 -1.392 4.192; O -2.960 -2.794 -0.988; H -3.223 -2.699 -0.035; H -3.644 -2.324 -1.489; O -3.592 -2.512 1.648; H -3.480 -1.552 1.818; H -2.888 -2.935 2.163"}], "run_times": ["a search by a learned potential (OrbMol-v2, with a cheap continuum), with single points by B3LYP-D4 in C-PCM water in PySCF (25 atoms): 345 s on 16 vCPUs (AMD EPYC).", "relaxation of the likeliest forms by B3LYP-D4 in C-PCM water, in PySCF, 2 runs (25 to 29 atoms): 739 to 1,317 s each on 16 vCPUs (AMD EPYC, Intel Xeon).", "a search by a learned potential (OrbMol-v2, with a cheap continuum), with single points and forces by B3LYP-D4 in C-PCM water in PySCF, 3 runs (25 to 32 atoms): 362 to 1,258 s each on 16 vCPUs (AMD EPYC, Intel Xeon).", "relaxation of the likeliest forms by B3LYP-D4 in C-PCM water, in PySCF (22 atoms): 291 s on 8 vCPUs (Intel Xeon).", "a search by a learned potential (OrbMol-v2, with a cheap continuum), with single points by B3LYP-D4 in C-PCM water in PySCF, 2 runs (3 to 6 atoms): 18 to 49 s each on 8 vCPUs (AMD EPYC).", "relaxation of the likeliest forms by B3LYP-D4 in C-PCM water, in PySCF, 2 runs (3 to 6 atoms): 17 to 54 s each on 4 vCPUs (AMD EPYC).", "vibrations by B3LYP-D4 in C-PCM water, in PySCF, 2 runs (3 to 6 atoms): 5 to 44 s each on 4 vCPUs (AMD EPYC).", "def2-TZVPD single points in PySCF, in four functionals in SMD water, and in ωB97M-V also in C-PCM and a vacuum, 7 runs (3 to 22 atoms): 11 to 916 s each on 4 vCPUs (AMD EPYC, Intel Xeon).", "def2-TZVPD single points in PySCF, in four functionals in SMD water, and in ωB97M-V also in C-PCM and a vacuum, 5 runs (23 to 29 atoms): 719 to 1,368 s each on 8 vCPUs (AMD EPYC, Intel Xeon).", "vibrations by B3LYP-D4 in C-PCM water, in PySCF, 5 runs (16 to 26 atoms): 287 to 1,467 s each on 16 vCPUs (AMD EPYC).", "a search of outer waters by a learned potential (OrbMol-v2, with a cheap continuum), 7 runs (42 to 65 atoms): 442 to 2,040 s each on 32 vCPUs (AMD EPYC, Intel Xeon).", "relaxation with outer waters by B3LYP-D4 in C-PCM water, in PySCF, 5 runs (42 to 55 atoms): 547 to 1,456 s each on 16 vCPUs (AMD EPYC, Intel Xeon).", "a search of outer waters by a learned potential (OrbMol-v2, with a cheap continuum), with a closed-shell stand-in for the centre, 4 runs (55 to 65 atoms): 1,900 to 2,565 s each on 32 vCPUs (AMD EPYC).", "def2-TZVPD single points in PySCF, in three functionals in SMD water, 3 runs (55 to 59 atoms): 930 to 2,113 s each on 32 vCPUs (AMD EPYC).", "relaxation with outer waters by B3LYP-D4 in C-PCM water, in PySCF, 6 runs (58 to 65 atoms): 844 to 2,405 s each on 32 vCPUs (AMD EPYC, Intel Xeon).", "vibrations with outer waters by B3LYP-D4 in C-PCM water, in PySCF, 10 runs (42 to 59 atoms): 1,261 to 5,036 s each on 32 vCPUs (AMD EPYC, Intel Xeon).", "def2-TZVPD single points in PySCF, in three functionals in SMD water, 3 runs (42 atoms): 428 to 828 s each on 16 vCPUs (AMD EPYC).", "vibrations by B3LYP-D4 in C-PCM water, in PySCF (29 atoms): 1,478 s on 32 vCPUs (Intel Xeon).", "def2-TZVPD single points in PySCF, in three functionals in SMD water (65 atoms): 1,299 s on 60 vCPUs (Intel Xeon)."]}